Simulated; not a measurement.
{"formula": "ZnInAlTeSe3", "space_group": "P1", "property": "relaxed structure and formation energy", "method": {"name": "r²SCAN+rVV10", "program": "dft", "known_error": "On compounds with a large volume per atom in our tests, it missed measured formation enthalpies by 0.06 eV per atom and volumes by 1.7% on average. Its competing phases and elements may have used any of our builds. Put on one zero, their energies agreed within 0.13 meV per atom in nine of ten, but about one magnetic run in fifty ended in another state."}, "notes": ["A learned potential took the relaxation's first steps, and DFT finished it. No distortion of lower symmetry was looked for, except any that an order of spins or orbitals brings, so the crystal may be unstable against one.", "The values with spin–orbit coupling rest on a further run, with no atom moved. All the others leave it out.", "The hull is built from a list of measured and predicted phases of these elements, in the same method. Most of those were relaxed by a learned potential and then loosely by DFT, which in a few left the potential's cell as it was.", "A label such as Se1 counts that element's sites, in the structure's order.", "Our list of phases has no other structure of this formula, so none was compared.", "The gap in r²SCAN+rVV10 is typically 20 to 30% too narrow, by our tests."], "structure": {"cell": {"a": 5.679, "b": 5.689, "c": 7, "alpha": 112.79, "beta": 113.14, "gamma": 90.7}, "sites": [["Zn", "1a", 0, 0, 0], ["In", "1a", 0.2275, 0.7398, 0.4872], ["Al", "1a", 0.4854, 0.516, 0.0021], ["Te", "1a", 0.6385, 0.1592, 0.73], ["Se", "1a", 0.1011, 0.6071, 0.7556], ["Se", "1a", 0.3877, 0.3604, 0.2429], ["Se", "1a", 0.8361, 0.891, 0.2421]], "relaxed_in": "r²SCAN+rVV10", "before_relaxation": {"source": "a calculated one from the Open Quantum Materials Database", "space_group": "P1", "cell": {"a": 5.757, "b": 5.772, "c": 7.096, "alpha": 112.51, "beta": 112.93, "gamma": 90.94}, "sites": [["Zn", "1a", 0, 0, 0], ["In", "1a", 0.2292, 0.7418, 0.4885], ["Al", "1a", 0.4865, 0.5163, 0.0025], ["Te", "1a", 0.6398, 0.1622, 0.7316], ["Se", "1a", 0.1025, 0.6071, 0.7577], ["Se", "1a", 0.387, 0.3621, 0.2431], ["Se", "1a", 0.8353, 0.89, 0.2428]]}}, "values": {"formation_energy_eV_per_atom": -0.757, "energy_above_hull_meV_per_atom": 33, "cohesive_energy_eV_per_atom": 3.43, "band_gap_eV": 1.74, "gap_is_direct": true, "least_direct_gap_eV": 1.74, "density_g_per_cm3": 5.05, "volume_Å3_per_atom": 26.87, "magnetic_order": "none", "formation_energy_with_spin_orbit_eV_per_atom": -0.754, "band_gap_with_spin_orbit_eV": 1.65, "least_direct_gap_with_spin_orbit_eV": 1.65, "dimensions_of_bonding": 3, "is_polar": true, "nearest_neighbours_Å": {"Al–Se": 2.4, "Zn–Se": 2.47, "In–Se": 2.6, "Al–Te": 2.62}, "neighbours": {"Zn": "3 Se (1 at 2.47, 1 at 2.48 and 1 at 2.49 Å) and 1 Te at 2.63 Å [ZnSe₃Te tetrahedron]", "In": "3 Se (1 at 2.60 and 2 at 2.61 Å) and 1 Te at 2.76 Å [InSe₃Te tetrahedron, angles 106 to 114°]", "Al": "3 Se (1 at 2.40 and 2 at 2.41 Å) and 1 Te at 2.62 Å [AlSe₃Te tetrahedron, angles 106 to 112°]", "Te": "1 Al at 2.62 Å, 1 Zn at 2.63 Å and 1 In at 2.76 Å", "Se1, Se2 and Se3": "1 Al at 2.40 to 2.41 Å, 1 Zn at 2.47 to 2.49 Å and 1 In at 2.60 to 2.61 Å"}, "shortest_distances_of_other_pairs_Å": {"Zn–Al": 3.92, "In–Al": 3.99, "Zn–In": 4.0}, "lowest_mixture_of_other_formulas": [{"formula": "ZnAl2Se4", "space_group": "I-4", "share_of_atoms": 0.5, "formation_energy_eV_per_atom": -0.976, "structure_is_from": "the Materials Project"}, {"formula": "ZnIn2Se4", "space_group": "I-4", "share_of_atoms": 0.25, "formation_energy_eV_per_atom": -0.737, "structure_is_from": "the Materials Project"}, {"formula": "ZnIn2Te4", "space_group": "I-4", "share_of_atoms": 0.25, "formation_energy_eV_per_atom": -0.473, "structure_is_from": "the Materials Project"}], "energy_above_that_mixture_meV_per_atom": 33}, "notes_on_the_results": {"notes": ["Through its 1 Te and 3 Se, Zn shares corners with 4 In and 4 Al. Through its 1 Te and 3 Se, In shares corners with 4 Zn and 4 Al. Through its 1 Te and 3 Se, Al shares corners with 4 Zn and 4 In.", "The formation energy is relative to hcp Zn, fcc In, fcc Al, trigonal Te and trigonal Se.", "No moments survive from a start with parallel spins.", "The band gap is direct, at Γ."]}, "run_times": {"relaxation_and_ground_state": ["The learned potential PET-MAD, first guess at the structure, which DFT may not use (7 atoms): 12 s on 4 vCPUs (AMD EPYC).", "r²SCAN+rVV10 single point, 2 runs (7 atoms): 10 s (36 k-points) and 19 s (4×4×4 k-mesh, spin-polarised) on 4 vCPUs (AMD EPYC).", "r²SCAN+rVV10 single point (7 atoms, 240 k-points): 16 s on 16 vCPUs (AMD EPYC).", "r²SCAN+rVV10 relaxation (7 atoms, 4×4×4 k-mesh, 7 steps): 14 s on 16 vCPUs (AMD EPYC).", "r²SCAN+rVV10 single point with band energies (7 atoms, 4×4×4 k-mesh, bands at 202 k-points): 18 s on 16 vCPUs (AMD EPYC).", "r²SCAN+rVV10 single point with band energies (7 atoms, 4×4×4 k-mesh, bands at 7 k-points): 18 s on 4 vCPUs (AMD EPYC).", "r²SCAN+rVV10+SOC single point with band energies (7 atoms, 36 k-points, bands at 11 k-points): 14 s on 16 vCPUs (AMD EPYC).", "Together these used 20 vCPU-minutes."]}}